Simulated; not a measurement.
{"formula": "ZnSb2O6", "space_group": "P4_2/mnm", "property": "point defect", "of": {"defect": "interstitial O"}, "method": {"name": "HSE06 supercell at one k-point, with the atoms held where r²SCAN left them after a search in PBEsol, and corrected for its size", "program": "VASP 6.6.1, with our DFT code for the band gap and the permittivities, and pydefect 0.10.1 for the correction"}, "notes": ["Charges from +2 to −2 were calculated, in a supercell of 90 atoms whose images lie 10.4 Å apart. There, at one mean-value k-point, away from Γ, VASP relaxed 16 defect structures with PBEsol, and then, with r²SCAN, the best at each charge that the defect held. A relaxation stops, often at its first step in the second functional, once it is predicted to gain under 4 meV more in the first or 8 meV in the second, and that gain is counted. One that runs out of steps may have up to 50 meV left. The size correction (after Kumagai and Oba) uses a static permittivity of 10.0 to 12.6 by axis.", "VASP then ran HSE06 on three of the defect's structures and on the perfect cell, with the atoms held. Those are the states that were stable in r²SCAN or might become so, and the hybrid hasn't tested any other charge. The valence-band top is the perfect cell's highest level, moved by r²SCAN's step from its k-point to the true top, and the gap of 2.8 eV is HSE06's by our DFT code. These values leave out spin–orbit coupling, which hardly changes the ground state's gap.", "Only its likeliest places were calculated, so a lower one may have been missed. Only the nearest neighbours are listed, so longer bonds may be left out.", "The remaining notes are on the crystal's structure and ground state.", "The gap of an oxide of Zn, Cd, In or tetravalent Sn in r²SCAN is often half the real one."], "caution": "Some of these results are doubtful; see the notes after them.", "values": {"host_band_gap_eV": 2.77, "stable_charges": [2, 0], "transition_levels": [{"charges": "+2/0", "above_valence_band_eV": 0.58, "below_conduction_band_eV": 2.19}]}, "structure": {"cell": {"a": 4.682, "c": 9.294}, "sites": [["Zn", "2a", 0, 0, 0], ["Sb", "4e", 0, 0, 0.3322], ["O", "4f", 0.3111, 0.3111, 0], ["O", "8j", 0.3007, 0.3007, 0.3267]], "relaxed_in": "r²SCAN", "starting_structure": "a measured one from the Crystallography Open Database"}, "ground_state": {"method": "r²SCAN", "program": "our DFT code", "energy_above_hull_meV_per_atom": 0, "magnetic_order": "none"}, "notes_on_the_results": {"notes": ["As the Fermi level rises through the gap, the defect's charge goes from +2 to 0. (+2/0) lies 0.58 eV above the valence-band top and 2.19 eV below the conduction-band bottom. It takes more than one electron at once (negative U), and there the charge +1 lies 0.11 eV higher. No negative state was found to be stable in the gap.", "Counting from the valence-band top, the study from r²SCAN's energies, in the same gap, has (+2/+1) at 0.60 eV; (+1/0) at 0.63 eV.", "At a charge of 0, it has 1 O at 1.49 Å, and one O atom has moved 0.8 Å away from it. At a charge of +2, it has 2 O at 1.47 to 1.51 Å.", "At a charge of +2, HSE06 leaves a force of 1.6 eV/Å, net of any in the perfect cell, on an atom, so that state might gain up to some tenths of an eV by relaxing.", "HSE06 often makes so wide a gap too narrow, by a few tenths of an eV or, in the widest, by over 2 eV, so levels may lie further from one edge or both than is given, and one just inside the true gap may be missed."], "on_the_method": {"known_error": "This sort of defect wasn't checked systematically, but donors' levels deeper than 0.1 eV were 0.3 eV from measured ones on average, and anion vacancies' 0.5 eV."}}, "run_times": {"this_property": ["Our DFT code, r²SCAN single point (18 atoms, 75 k-points): 7 s on 4 vCPUs (Intel Xeon 6975P-C).", "Our DFT code, HSE06 single point with band energies (18 atoms, 75 k-points, bands at 2 k-points): 68 s on 16 vCPUs (AMD EPYC).", "Our DFT code, r²SCAN single point with band energies (18 atoms, 108 k-points, bands at 4 k-points): 11 s on 4 vCPUs (Intel Xeon Platinum 8488C).", "Our DFT code, r²SCAN DFPT Γ-point phonons, permittivity and Born charges with their ground state (18 atoms, 64 k-points, further k-points of its own for the field's response): 2.4 min on 4 vCPUs (AMD EPYC).", "pydefect, finite-size charge corrections, 17 runs: 2 to 3 s each on 4 vCPUs, summing to 36 s.", "Its runs, timed or not, include those on the perfect crystal, and the semilocal search for the defect's structures."]}}